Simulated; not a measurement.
{"formula": "EuMg2Sb2", "space_group": "P-3m1", "property": "Mössbauer parameters", "of": {"nucleus": "151Eu"}, "method": {"name": "r²SCAN+rVV10", "program": "dft", "known_error": "In our tests its isomer shifts missed 26 measured ones by 1.3 mm/s on average, of a range of 14."}, "notes": ["The parameters are for atoms at rest. Velocities are for the γ ray of 21.54 keV. The coupling is eQVzz, for the ground level's tabulated quadrupole moment Q of +903 mb (Stone, IAEA, INDC(NDS)-0833, 2021).", "The isomer shift is against EuF₃, from the density at the nucleus by a straight line that is fitted to the measured shifts of 26 sites. It spreads the shifts of Eu(II) about half as widely again as they are measured. For Eu(III) it has held only in oxides and a fluoride. Beside Cl and Br, r²SCAN left that ion partly divalent, and its shift 4 mm/s too low. We haven't compared this nucleus's calculated couplings with measured ones.", "Spin–orbit coupling is left out, which can move the gradients at and beside Eu and Sb. In our tests it moved some heavy elements' by next to nothing, and Bi's in Bi₂Se₃ by over half.", "The gradients are those of the magnetic state, whose order, uneven filling of the orbitals or slight distortion can give a site a gradient or an asymmetry that the structure's symmetry forbids.", "The remaining notes are on the crystal's structure and ground state.", "r²SCAN can make the volume of a compound of divalent Eu 5% too small.", "r²SCAN puts europium's filled 4f states too high, so the real gap may be much wider than r²SCAN's.", "With spin–orbit coupling a gap in r²SCAN+rVV10 is usually too narrow, so it needn't be nearer the real one than the gap without.", "r²SCAN+rVV10 can choose the wrong magnetic order, or give one to a crystal that really has none."], "caution": "The crystal's structure or ground state is in some doubt; see the notes after the results.", "values": {"sites": {"Eu": {"isomer_shift_mm_per_s": -12.0, "quadrupole_coupling_mm_per_s": -0.26, "Vzz_1e21_V_per_m2": -0.21, "asymmetry": 0, "Vzz_axis": "along c"}}}, "structure": {"cell": {"a": 4.684, "c": 7.655}, "sites": [["Eu", "1a", 0, 0, 0], ["Mg", "2d", "1/3", "2/3", 0.3695], ["Sb", "2d", "1/3", "2/3", 0.7487]], "relaxed_in": "r²SCAN+rVV10", "starting_structure": "a measured one from the Crystallography Open Database"}, "ground_state": {"method": "r²SCAN+rVV10", "program": "dft", "energy_above_hull_meV_per_atom": 0, "magnetic_order": "antiferromagnetic", "kind_of_order_is_decided_in_this_method": false}, "notes_on_the_results": {"notes": ["No hyperfine field is given, since in our tests at Eu and Gd its contact part was 3 to 8 times the whole measured field.", "The remaining notes are on the crystal's structure and ground state.", "The magnetic order is undecided, since the lowest states are too close to rank with confidence."]}, "run_times": {"this_property": ["r²SCAN+rVV10 single point with electric field gradients (10 atoms, 432 k-points, spin-polarised): 35 s on 16 vCPUs (AMD EPYC)."]}}